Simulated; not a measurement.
{"formula": "Zr6CI12", "space_group": "R-3", "property": "refractive index and optical absorption", "method": {"name": "r²SCAN+rVV10 by independent particles, moved to HSE06's gap, without excitons, local fields, phonons or spin–orbit coupling", "program": "dft", "known_error": "In our tests on 54 crystals with direct gaps over 1.2 eV, it missed the refractive index measured below the gap by 3% on average, while Abbe numbers were about a quarter too high, and absorption near the edge was often only half the measured."}, "notes": ["If p, d or f levels of I form a band edge, spin–orbit coupling mixes them, which can brighten a weak or forbidden transition, though not one that parity forbids.", "Coordinates of k are in the reciprocal axes of the conventional cell."], "caution": "Some of these results are doubtful; see the notes after them.", "structure": {"cell": {"a": 14.582, "c": 10.056}, "sites": [["Zr", "18f", 0.0405, 0.1423, 0.8707], ["C", "3a", 0, 0, 0], ["I", "18f", 0.0224, 0.5861, 0.6664], ["I", "18f", 0.0512, 0.1772, 0.3242]], "relaxed_in": "r²SCAN+rVV10", "starting_structure": "a calculated one from the Materials Project"}, "values": {"refractive_index_at_long_wavelengths": 3.07, "electronic_permittivity": 9.42, "refractive_index_at_589_nm": 3.23, "refractive_index_at_589_nm_by_polarisation": {"across c": 3.27, "along c": 3.16}, "birefringence_at_long_wavelengths": 0.072, "birefringence_at_589_nm": 0.11, "abbe_number": null, "onset_of_direct_absorption_at_1_per_μm_eV": 0.75, "onset_above_band_gap_eV": 0.12, "onset_of_direct_absorption_at_10_per_μm_eV": 1.44, "direct_absorption_at_589_nm_per_μm": 11, "efficiency_of_an_ideal_solar_cell_0.5_μm_thick_by_direct_absorption_percent": 18.3}, "ground_state": {"method": "r²SCAN+rVV10", "program": "dft", "energy_above_hull_meV_per_atom": 0, "magnetic_order": "none"}, "notes_on_the_results": {"notes": ["Every transition is moved up by 0.29 eV, which makes the least direct gap 0.72 eV, as in HSE06. The band gap in HSE06 is 0.62 eV, and without phonons nothing is absorbed between the two.", "The transition across r²SCAN+rVV10's least direct gap, at the zone-boundary point k = (0.5, 0.5, 0), is forbidden or nearly so: its Kane energy 2|p|²/m is under 0.01 eV. No transition at that point up to 3.0 eV higher has a mean Kane energy of 1 eV.", "The polarisations' onsets lie close together: their spread, from where one reaches 1 per μm to where all do, is 0.01 eV.", "Up to 8 eV, the mean ε₂, smoothed by 0.1 eV, has 6 peaks, of which the lowest in energy and the most prominent are 2.1 at 0.9 eV, 9.7 at 1.6 eV, 6.7 at 2.3 eV and 7.2 at 4.3 eV.", "Light of 589 nm lies above the direct gap, so the index there is the real part of a complex one, which we haven't tested and which can change fast with the wavelength. The mean index rises by 0.3499 from 656 to 486 nm, for an Abbe number of 6.4, which doesn't count, since the crystal absorbs at or near those wavelengths.", "Sunlight (AM1.5G) offers 61.4 mA/cm² above the band gap of 0.62 eV, of which a film 500 nm thick on a mirror, with no reflection at its front, absorbs 56.6 by direct transitions. With only the radiative loss of a perfect absorber with that gap, a film's efficiency would be 18.3%.", "Where absorption is strong near so narrow a direct gap, a small error in that gap changes the index greatly, even at long wavelengths. So the index, the permittivity and any birefringence may be far off.", "The onsets share the error of HSE06's gap. In our tests on 27 semiconductors to which it gave under 1 eV, HSE06 missed the measured gap by 0.2 eV on average.", "The remaining notes are on the crystal's structure and ground state.", "The ground state's band edges weren't searched for again with spin–orbit coupling, so its gap with that may be too wide.", "In r²SCAN+rVV10, a gap as narrow as this crystal's is often half the real one, or less."]}, "run_times": {"this_property": ["HSE06 single point with band energies (19 atoms, 3×3×3 k-mesh, bands at 4 k-points): 70 s on 16 vCPUs (AMD EPYC).", "r²SCAN+rVV10 single point with independent-particle optics (19 atoms, 4×4×4 k-mesh, 277 bands, k·p interpolation between the k-points): 47 s on 16 vCPUs (AMD EPYC).", "r²SCAN+rVV10 single point with independent-particle optics (19 atoms, 4×4×4 k-mesh, 1 k-point for the optics, 56 empty bands): 27 s on 16 vCPUs (AMD EPYC).", "Together these used 38 vCPU-minutes."]}}